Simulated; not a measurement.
{"formula": "Au3In2Sn", "space_group": "P2_1/m", "property": "relaxed structure and formation energy", "method": {"name": "r²SCAN", "program": "dft", "known_error": "On alloys and other crystals with few anions or none in our tests, it missed measured formation enthalpies by 0.05 eV per atom and volumes by 1.5% on average. Its competing phases and elements may have used any of our builds. Put on one zero, their energies agreed within 0.13 meV per atom in nine of ten, but about one magnetic run in fifty ended in another state."}, "notes": ["A learned potential took the relaxation's first steps, and DFT finished it. No distortion of lower symmetry was looked for, except any that an order of spins or orbitals brings, so the crystal may be unstable against one.", "The values with spin–orbit coupling rest on a further run, with no atom moved. All the others leave it out.", "The hull is built from a list of measured and predicted phases of these elements, in the same method. Most of those were relaxed by a learned potential and then loosely by DFT, which in a few left the potential's cell as it was.", "In our tests the cohesive energies of 22 transition metals missed by 0.4 eV per atom on average, and a compound carries its elements' errors in proportion.", "The states at the Fermi level are averaged over about 0.1 eV.", "A label such as Au1 counts that element's sites, in the structure's order.", "The formation energy is relative to fcc Au, tetragonal In and grey Sn.", "Our list of phases has no other structure of this formula, so none was compared.", "r²SCAN puts grey tin, the reference for Sn, about 0.1 eV per atom too far below white tin, the metal (against the real difference in Mehl et al., arXiv:2010.07168). So a metal's formation energy can be about 0.1 eV too high for each Sn atom, as our fit to measured intermetallics also finds, with a wide scatter. That changes its energy above the hull only where elemental Sn is a competing phase."], "values": {"formation_energy_eV_per_atom": -0.171, "energy_above_hull_meV_per_atom": 65, "cohesive_energy_eV_per_atom": 3.22, "band_gap_eV": 0.0, "states_at_fermi_level_per_eV_per_atom": 0.36, "unenhanced_sommerfeld_coefficient_mJ_per_K2_per_mol_of_atoms": 0.84, "density_g_per_cm3": 11.47, "volume_Å3_per_atom": 22.67, "magnetic_order": "none", "formation_energy_with_spin_orbit_eV_per_atom": -0.17, "band_gap_with_spin_orbit_eV": 0.0, "states_at_fermi_level_with_spin_orbit_per_eV_per_atom": 0.37, "dimensions_of_bonding": 3, "is_polar": false, "nearest_neighbours_Å": {"Au–In": 2.81, "Au–Sn": 2.82}, "neighbours": {"Au1": "4 In (2 at 2.82, 1 at 2.90 and 1 at 2.92 Å), 2 Sn at 2.82 Å and 1 Au at 3.07 Å", "Au2": "3 In (1 at 2.81 and 2 at 2.86 Å), 3 Sn (1 at 2.82 and 2 at 2.85 Å) and 2 Au at 3.02 and 3.07 Å", "Au3": "5 In (2 at 2.82, 2 at 2.83 and 1 at 2.87 Å), 1 Sn at 2.88 Å and 1 Au at 3.02 Å", "In1": "6 Au at 2.81 to 2.92 Å [distorted trigonal prism]", "In2": "6 Au at 2.82 to 2.90 Å [octahedron, angles 80 to 100°]", "Sn": "6 Au (3 at 2.82, 2 at 2.85 and 1 at 2.88 Å) [distorted trigonal prism]"}, "shortest_distances_of_other_pairs_Å": {"In–Sn": 3.62, "In–In": 3.63, "Sn–Sn": 3.96}, "lowest_mixture_of_other_formulas": [{"formula": "Au2InSn", "space_group": "P2_1/m", "share_of_atoms": 0.667, "formation_energy_eV_per_atom": -0.214, "structure_is_from": "Alexandria"}, {"formula": "AuIn", "space_group": "Cmcm", "share_of_atoms": 0.333, "formation_energy_eV_per_atom": -0.28, "structure_is_from": "our own calculations"}], "energy_above_that_mixture_meV_per_atom": 65}, "structure": {"cell": {"a": 6.879, "b": 4.333, "c": 9.302, "beta": 101.07}, "sites": [["Au", "2e", 0.1465, 0.25, 0.1639], ["Au", "2e", 0.2484, 0.25, 0.5002], ["Au", "2e", 0.3471, 0.25, 0.831], ["In", "2e", 0.5496, 0.25, 0.334], ["In", "2e", 0.7434, 0.25, -0.002], ["Sn", "2e", 0.947, 0.25, 0.6668]], "relaxed_in": "r²SCAN", "before_relaxation": {"source": "a calculated one from the Alexandria database", "space_group": "P2_1/m", "cell": {"a": 6.952, "b": 4.501, "c": 9.116, "beta": 100.42}, "sites": [["Au", "2e", 0.1531, 0.25, 0.1619], ["Au", "2e", 0.2462, 0.25, 0.4989], ["Au", "2e", 0.3464, 0.25, 0.8344], ["In", "2e", 0.5574, 0.25, 0.3351], ["In", "2e", 0.748, 0.25, 0.0003], ["Sn", "2e", 0.9431, 0.25, 0.6681]]}}, "notes_on_the_results": {"notes": ["No lower state came from starting with parallel spins."]}, "run_times": {"relaxation_and_ground_state": ["The learned potential PET-MAD, first guess at the structure, which DFT may not use (12 atoms): 13 s on 4 vCPUs (Intel Xeon).", "r²SCAN single point, 2 runs (12 atoms): 24 s (36 k-points, spin-polarised) and 24 s (120 k-points, light settings) on 4 vCPUs (Intel Xeon).", "r²SCAN single point, 3 runs (12 atoms): from 10 s to 18 s (both of those: 120 k-points, spin-polarised, light settings) on 16 vCPUs (Intel Xeon), summing to 40 s.", "r²SCAN relaxation, 2 runs (12 atoms, 6 steps): 22 s (144 k-points) and 61 s (320 k-points) on 16 vCPUs (Intel Xeon).", "r²SCAN single point with band energies (12 atoms, 180 k-points, bands at 226 k-points): 29 s on 16 vCPUs (Intel Xeon).", "r²SCAN single point with density of states (12 atoms, 80 k-points, 640-point k-mesh for the density of states): 24 s on 16 vCPUs (Intel Xeon).", "r²SCAN+SOC single point with density of states (12 atoms, 80 k-points, 640-point k-mesh for the density of states): 85 s on 16 vCPUs (Intel Xeon).", "Together these used 74 vCPU-minutes."]}}